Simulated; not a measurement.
{"formula": "Sc2RhSi2", "space_group": "C2/m", "property": "electric field gradients and quadrupole couplings", "method": {"name": "r²SCAN", "program": "dft", "known_error": "In our tests on 74 crystals, 83 quadrupole couplings of various elements lay typically 10% from the measured ones, and within 25% four times in five, though small ones can be far off."}, "notes": ["The gradients are for atoms at rest. Vzz is the tensor's principal value of largest size. A coupling is the size of eQVzz/h, for the isotope's tabulated quadrupole moment Q (Stone, IAEA, INDC(NDS)-0833, 2021). A site's number counts its element's sites in the structure's order."], "caution": "Some of these results are doubtful; see the notes after them.", "structure": {"cell": {"a": 10.076, "b": 4.032, "c": 9.511, "beta": 118.28}, "sites": [["Sc", "4i", 0.0018, 0, 0.1751], ["Sc", "4i", 0.1818, 0, 0.6068], ["Rh", "4i", 0.2756, 0, 0.1299], ["Si", "4i", 0.363, 0, 0.9308], ["Si", "4i", 0.4825, 0, 0.6198]], "relaxed_in": "r²SCAN", "starting_structure": "a calculated one from the Alexandria database"}, "values": {"sites": {"Sc1": {"Vzz_1e21_V_per_m2": 1.0, "asymmetry": 0.84, "Vzz_axis": "at 54° to its shortest bond (to Si)", "isotope": "45Sc", "quadrupole_coupling_size_MHz": 5.34, "highest_NQR_line_MHz": 1.06}, "Sc2": {"Vzz_1e21_V_per_m2": -2.44, "asymmetry": 0.15, "Vzz_axis": "towards a neighbouring Si", "isotope": "45Sc", "quadrupole_coupling_size_MHz": 13.0, "highest_NQR_line_MHz": 2.78}, "Rh": {"Vzz_1e21_V_per_m2": 4.44, "asymmetry": 0.55}, "Si1": {"Vzz_1e21_V_per_m2": -2.11, "asymmetry": 0.63}, "Si2": {"Vzz_1e21_V_per_m2": 2.57, "asymmetry": 0.21}}}, "ground_state": {"method": "r²SCAN", "program": "dft", "energy_above_hull_meV_per_atom": 18, "magnetic_order": "none"}, "notes_on_the_results": {"notes": ["At Rh, Si1 and Si2, a coarser mesh of k-points may change the gradient by up to a quarter, or by 0.04 × 10²¹ V/m² where it is small.", "Where the asymmetry is near 1, Vzz's sign and axis say little."]}, "run_times": {"this_property": ["r²SCAN single point with electric field gradients, 2 runs (10 atoms): 21 s (1,323 k-points) and 29 s (2,400 k-points) on 16 vCPUs (AMD EPYC)."]}}